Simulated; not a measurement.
{"formula": "CsHgBr2", "space_group": "I-42m", "property": "effective masses", "method": {"name": "r²SCAN+rVV10 without spin–orbit coupling or phonons, as the bare bands' conductivity masses, averaged over each edge's carriers at 300 K", "program": "The DFT code and BoltzTraP2 26.3.1", "known_error": "In our tests against HSE06 with spin–orbit coupling, r²SCAN's mean masses were 8% off for the electrons of 12 semiconductors and 13% off for the holes of nine, which were mostly too light."}, "notes": ["A carrier's mass is the harmonic mean over directions.", "The distance to the next band is the least at one k-point, among the states within 0.1 eV of the edge.", "Coordinates of k are in the reciprocal axes of the conventional cell."], "caution": "The crystal's structure or ground state is in some doubt; see the notes after the results.", "values": {"electron_mass_mₑ": 0.3, "electron_masses_by_direction_mₑ": {"in the ab plane": 0.55, "along c": 0.15}, "electron_density_of_states_mass_mₑ": 0.36, "effective_density_of_conduction_states_at_300_K_per_cm3": 5.3e+18, "conduction_bottom_at": "zone-boundary point k = (0, 0, 1)", "distance_to_the_next_conduction_band_eV": 2.87, "hole_mass_mₑ": 0.37, "hole_masses_by_direction_mₑ": {"in the ab plane": 0.63, "along c": 0.2}, "hole_density_of_states_mass_mₑ": 0.4, "effective_density_of_valence_states_at_300_K_per_cm3": 6.5e+18, "valence_top_at": "zone-boundary point k = (0, 0, 1)", "distance_to_the_next_valence_band_eV": 1.19}, "structure": {"cell": {"a": 7.892, "c": 9.617}, "sites": [["Cs", "4c", 0, 0.5, 0], ["Hg", "4e", 0, 0, 0.1372], ["Br", "8i", 0.2132, 0.2132, 0.2739]], "relaxed_in": "r²SCAN+rVV10", "starting_structure": "a calculated one from the Alexandria database"}, "ground_state": {"method": "r²SCAN+rVV10", "program": "dft", "energy_above_hull_meV_per_atom": 36, "magnetic_order": "none"}, "notes_on_the_results": {"notes": ["The remaining notes are on the crystal's structure and ground state.", "The crystal's relaxation began in space group Cm with 8 atoms in the primitive cell, and ended within 0.03 Å of the higher symmetry of space group I-42m.", "At its size, the gap in r²SCAN+rVV10 is typically 20 to 40% too narrow, by our tests, and can be under half the real one."]}, "run_times": {"this_property": ["r²SCAN+rVV10 single point with band energies (8 atoms, 3×3×3 k-mesh, bands at 54 k-points): 24 s on 4 vCPUs (Intel Xeon).", "r²SCAN+rVV10 single point with band energies, 5 runs (8 atoms, 3×3×3 k-mesh): from 16 s (bands at 258 k-points) to 45 s (bands at 320 k-points) on 16 vCPUs (Intel Xeon), summing to 2.1 min.", "BoltzTraP2, band interpolation and Boltzmann transport (8 atoms, 2 bands, 710 irreducible k-points): 19 s on 4 vCPUs (AMD EPYC).", "Together these used 37 vCPU-minutes."]}}